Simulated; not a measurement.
{"formula": "Ag3SbCl8", "space_group": "C222", "property": "orbital make-up of the electronic states", "method": {"name": "r²SCAN+rVV10, with Löwdin's projections of the states", "program": "our DFT code", "known_error": "In our tests on 61 crystals, our DFT code and VASP agreed within 0.05 eV on a centre and 1 point on a share nine times in ten, but another choice of orbitals often changes a share by 10 to 60% of itself, and typically moves a centre by 0.1 eV, or by 0.3 for an early metal's d and 0.7 for a metal's p."}, "notes": ["Our DFT code projects the states on free atoms' orbitals, made orthogonal by Löwdin's method, and our own script averages over energy, so counts and shares are approximate.", "A shell's centre is the mean energy of the middle 80% of its filled states, over all its element's atoms, and its marks are the means around their 10% and 90% points. Its count includes its share of the bonds, so a formally empty shell has one too.", "Energies are from the valence-band top, and states are counted down to −12 eV, or −17 for Sb 5s, Sb 5p and Cl 3p. A shell may have gaps between its marks, so its centre is a mean and needn't be a level. Weight in a distant band can pull a mark far out, and the centre too.", "The shares of the highest filled and the lowest empty state are means over any states that are degenerate with them. Those within 0.3 eV can differ, since a flatter band nearby can outweigh that state.", "The rest of the states lies in shells that aren't named, such as most elements' outer s, or in no orbital, as between the atoms. Most metals' empty p shells aren't projected on, so their neighbours' counts and shares take in part of that weight.", "These states are calculated without spin–orbit coupling, which would split Sb 5p.", "The remaining notes are on the crystal's structure and ground state.", "r²SCAN+rVV10 puts Cu's and Ag's filled d levels too high, so such a compound's gap is typically 1 to 2 eV too narrow, and can close."], "values": {"filled_shells": {"Ag 4d": {"electrons_per_atom": 9.9, "centre_eV": -2.18, "lower_mark_eV": -3.9, "upper_mark_eV": -0.8}, "Sb 5s": {"electrons_per_atom": 0.9, "centre_eV": -9.83, "lower_mark_eV": -9.9, "upper_mark_eV": -8.8}, "Sb 5p": {"electrons_per_atom": 2.2, "centre_eV": null, "lower_mark_eV": null, "upper_mark_eV": -5.5}, "Cl 3p": {"electrons_per_atom": 5.4, "centre_eV": -3.23, "lower_mark_eV": -5.4, "upper_mark_eV": -1.1}}, "shares_within_0.3_eV_of_the_valence_band_top_percent": {"Cl 3p": 49, "Ag 4d": 47, "the rest": 3}, "shares_within_0.3_eV_of_the_conduction_band_bottom_percent": {"Cl 3p": 62, "Sb 5s": 32, "Ag 4d": 3, "the rest": 4}, "shares_of_the_highest_filled_state_percent": {"Cl 3p": 53, "Ag 4d": 46, "the rest": 1}, "shares_of_the_lowest_empty_state_percent": {"Cl 3p": 57, "Sb 5s": 30, "Ag 4d": 5, "the rest": 8}}, "structure": {"cell": {"a": 7.74, "b": 9.469, "c": 8.603}, "sites": [["Ag", "2a", 0, 0, 0], ["Ag", "4k", 0.25, 0.25, 0.8026], ["Sb", "2d", 0, 0, 0.5], ["Cl", "4g", 0, 0.2587, 0], ["Cl", "4h", 0, 0.2503, 0.5], ["Cl", "8l", 0.2222, -0.008, 0.698]], "relaxed_in": "r²SCAN+rVV10", "starting_structure": "a calculated one from the Alexandria database"}, "ground_state": {"method": "r²SCAN+rVV10", "program": "our DFT code", "energy_above_hull_meV_per_atom": 64, "magnetic_order": "none"}, "notes_on_the_results": {"notes": ["Part of Sb 5p lies far down, among the s bands, which pull its lower mark down to −16.1 eV, and can pull its centre too, which comes out at −8.82 eV, so neither is given as a value."]}, "run_times": {"this_property": ["Our DFT code, r²SCAN+rVV10 single point with density of states (12 atoms, 100 k-points, 700-point k-mesh for the density of states): 48 s on 16 vCPUs (Intel Xeon)."]}}